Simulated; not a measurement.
{"formula": "BaNi2Ir", "space_group": "R3m", "property": "electric field gradients and quadrupole couplings", "method": {"name": "r²SCAN", "program": "our DFT code", "known_error": "These runs use our DFT code's usual PAW data, as the ground state did."}, "notes": ["The gradients are for atoms at rest. Vzz is the tensor's principal value of largest size. A coupling is the size of eQVzz/h, for the isotope's tabulated quadrupole moment Q (Stone, IAEA, INDC(NDS)-0833, 2021). A site's number counts its element's sites in the structure's order.", "Spin–orbit coupling is left out, which can move the gradients at and beside Ir. In our tests it moved some heavy elements' by next to nothing, and Bi's in Bi₂Se₃ by over half.", "The gradients are those of the magnetic state, whose order, uneven filling of the orbitals or slight distortion can give a site a gradient or an asymmetry that the structure's symmetry forbids. Where it makes a site's atoms differ, the largest is given. An NQR line leaves out the hyperfine field of that order, which would split it."], "caution": "Some of these results are doubtful; see the notes after them.", "structure": {"cell": {"a": 4.203, "c": 16.512}, "sites": [["Ba", "3a", 0, 0, 0], ["Ni", "3a", 0, 0, 0.1759], ["Ni", "3a", 0, 0, 0.4957], ["Ir", "3a", 0, 0, 0.8192]], "relaxed_in": "r²SCAN", "starting_structure": "a calculated one from the Alexandria database"}, "values": {"sites": {"Ba": {"Vzz_1e21_V_per_m2": -18.0, "asymmetry": 0.0, "isotope": "137Ba", "quadrupole_coupling_size_MHz": 103, "highest_NQR_line_MHz": 51.3}, "Ni1": {"Vzz_1e21_V_per_m2": -0.52, "asymmetry": 0.0, "isotope": "61Ni", "quadrupole_coupling_size_MHz": 2.02, "highest_NQR_line_MHz": 1.01}, "Ni2": {"Vzz_1e21_V_per_m2": -4.1, "asymmetry": 0.0, "isotope": "61Ni", "quadrupole_coupling_size_MHz": 16.1, "highest_NQR_line_MHz": 8.03}, "Ir": {"Vzz_1e21_V_per_m2": 20.2, "asymmetry": 0.0, "Vzz_axis": "along c", "isotope": "191Ir", "quadrupole_coupling_size_MHz": 399, "highest_NQR_line_MHz": 199}}}, "ground_state": {"method": "r²SCAN", "program": "our DFT code", "energy_above_hull_meV_per_atom": 43, "magnetic_order": "ferromagnetic", "kind_of_order_is_decided_in_this_method": false}, "notes_on_the_results": {"notes": ["By Löwdin's projections in our DFT code, Ir's d orbitals hold 8.08 electrons, and dxy + dx²−y² − (dxz + dyz)/2 − dz² is −0.37, with z along the axis of Vzz. These counts move charge from anions to cations, so they compare only between sites with like neighbours, and to about 0.03 electron. A positive imbalance makes Vzz more positive, but uneven p orbitals, which aren't counted, often outweigh it.", "The gradient at Ir is less sure than the known error says.", "The gradient at Ni1 and Ni2 is less sure than the known error says. In our repeats of gradients over 0.3 × 10²¹ V/m² that passed our other checks, our DFT code's and VASP's sizes differed by over a quarter at 17 of 48 sites of Ni, against 4% of the sites of most other elements.", "At Ba, Ni1 and Ni2, a coarser mesh of k-points may change the gradient by up to a quarter, or by 0.04 × 10²¹ V/m² where it is small.", "The remaining notes are on the crystal's structure and ground state.", "Another structure of this formula, one from Alexandria in space group R-3m, lies 17 meV per atom below the crystal.", "The magnetic order is undecided, since the lowest states are too close to rank with confidence. DFT often gives a metal weak moments that the real one lacks, so this one's may not be real."]}, "run_times": {"this_property": ["Our DFT code, r²SCAN single point with electric field gradients (4 atoms, 12,544 k-points, spin-polarised): 3.3 min on 16 vCPUs (Intel Xeon).", "Our DFT code, r²SCAN single point with electric field gradients on a coarser k-mesh as a check (4 atoms, 5,324 k-points, spin-polarised): 6.1 min on 4 vCPUs (Intel Xeon).", "Our DFT code, r²SCAN single point (4 atoms, 2,704 k-points, spin-polarised): 73 s on 16 vCPUs (Intel Xeon).", "Together these used 97 vCPU-minutes."]}}